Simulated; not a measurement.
{"formula": "FeIr5In4", "space_group": "P4/mmm", "property": "electric field gradients and quadrupole couplings", "method": {"name": "r²SCAN", "program": "our DFT code", "known_error": "In our tests on 74 crystals, none a known magnet or with a U, 83 quadrupole couplings lay typically 10% from the measured ones, but small ones can be far off, and in four salts with nearly degenerate d orbitals Fe's Mössbauer splittings were mostly 1.6 to 3 times too large."}, "notes": ["The gradients are for atoms at rest. Vzz is the tensor's principal value of largest size. A coupling is the size of eQVzz/h, for the isotope's tabulated quadrupole moment Q (Stone, IAEA, INDC(NDS)-0833, 2021). A site's number counts its element's sites in the structure's order. The gradients are calculated with harder PAW data than usual, which can change the gradients at elements other than Ir by about a tenth.", "Spin–orbit coupling is left out, which can move the gradients at and beside Ir and In. In our tests it moved some heavy elements' by next to nothing, and Bi's in Bi₂Se₃ by over half.", "At Fe, In1 and In2, a coarser mesh of k-points may change the gradient by up to a quarter, or by 0.04 × 10²¹ V/m² where it is small.", "The gradients are those of the magnetic state, whose order, uneven filling of the orbitals or slight distortion can give a site a gradient or an asymmetry that the structure's symmetry forbids. Where it makes a site's atoms differ, the largest is given. An NQR line leaves out the hyperfine field of that order, which would split it.", "The remaining notes are on the crystal's structure and ground state.", "r²SCAN puts the magnetic metals Cr, Fe and Co too low in energy beside many of their compounds, so one that has been made can seem unstable, most of all where that element is among its competing phases.", "r²SCAN can give a metal moments that are too large, or that the real one lacks, and can choose the wrong order."], "caution": "Some of these results are doubtful; see the notes after them.", "structure": {"cell": {"a": 3.051, "c": 17.336}, "sites": [["Fe", "1a", 0, 0, 0], ["Ir", "1d", 0.5, 0.5, 0.5], ["Ir", "2h", 0.5, 0.5, 0.0839], ["Ir", "2h", 0.5, 0.5, 0.2928], ["In", "2g", 0, 0, 0.1901], ["In", "2g", 0, 0, 0.3966]], "relaxed_in": "r²SCAN", "starting_structure": "a guess, made by putting other elements into a known structure and scaling its cell"}, "values": {"sites": {"Fe": {"Vzz_1e21_V_per_m2": 2.17, "asymmetry": 0.0}, "In1": {"Vzz_1e21_V_per_m2": -4.18, "asymmetry": 0.0, "isotope": "115In", "quadrupole_coupling_size_MHz": 78.1, "highest_NQR_line_MHz": 13.0}, "In2": {"Vzz_1e21_V_per_m2": -4.19, "asymmetry": 0.0, "isotope": "115In", "quadrupole_coupling_size_MHz": 78.3, "highest_NQR_line_MHz": 13.0}}}, "ground_state": {"method": "r²SCAN", "program": "our DFT code", "energy_above_hull_meV_per_atom": 72, "magnetic_order": "antiferromagnetic", "kind_of_order_is_decided_in_this_method": false}, "notes_on_the_results": {"notes": ["At Ir2, a coarser mesh of k-points changes the gradient by 16%.", "By Löwdin's projections, Ir1's d orbitals hold 8.26 electrons, and dxy + dx²−y² − (dxz + dyz)/2 − dz² is −0.08, with z along the axis of Vzz; Ir2's d orbitals hold 8.20 electrons, and dxy + dx²−y² − (dxz + dyz)/2 − dz² is −0.08, with z along the axis of Vzz; Ir3's d orbitals hold 8.26 electrons, and dxy + dx²−y² − (dxz + dyz)/2 − dz² is −0.08, with z along the axis of Vzz. These counts move charge from anions to cations, so they compare only between sites with like neighbours, and to about 0.03 electron. A positive imbalance makes Vzz more positive, but uneven p orbitals, which aren't counted, often outweigh it.", "The gradient at Ir1, Ir2 and Ir3 is less sure than the known error says. In our repeats of gradients over 0.3 × 10²¹ V/m² that passed our other checks, our DFT code's and VASP's sizes differed by over a quarter at 17 of 48 sites of Ni and 12 of 44 of Ir, against 4% of all others.", "The remaining notes are on the crystal's structure and ground state.", "The magnetic order is undecided, since the lowest states are too close to rank with confidence."]}, "run_times": {"this_property": ["Our DFT code, r²SCAN single point with electric field gradients, 2 runs (20 atoms, spin-polarised, 800 eV cutoff): 1.8 min (256 k-points) and 7.4 min (578 k-points) on 16 vCPUs (AMD EPYC).", "Our DFT code, r²SCAN single point (20 atoms, 256 k-points, spin-polarised): 40 s on 16 vCPUs (AMD EPYC).", "Together these used 2.6 vCPU-hours."]}}